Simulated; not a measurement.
{"formula": "RbTlCaCl4", "space_group": "I4mm", "property": "orbital make-up of the electronic states", "method": {"name": "r²SCAN+rVV10, with Löwdin's projections of the states", "program": "our DFT code", "known_error": "In our tests on 61 crystals, our DFT code and VASP agreed within 0.05 eV on a centre and 1 point on a share nine times in ten, but another choice of orbitals often changes a share by 10 to 60% of itself, and typically moves a centre by 0.1 eV, or by 0.3 for an early metal's d and 0.7 for a metal's p."}, "notes": ["Our DFT code projects the states on free atoms' orbitals, made orthogonal by Löwdin's method, and our own script averages over energy, so counts and shares are approximate.", "A shell's centre is the mean energy of the middle 80% of its filled states, over all its element's atoms, and its marks are the means around their 10% and 90% points. Its count includes its share of the bonds, so a formally empty shell has one too.", "Energies are from the valence-band top, and states are counted down to −17 eV. A shell may have gaps between its marks, so its centre is a mean and needn't be a level. Weight in a distant band can pull a mark far out, and the centre too.", "The shares of the highest filled and the lowest empty state are means over any states that are degenerate with them. Those within 0.3 eV can differ, since a flatter band nearby can outweigh that state.", "The rest of the states lies in shells that aren't named, such as most elements' outer s, or in no orbital, as between the atoms. Most metals' empty p shells aren't projected on, so their neighbours' counts and shares take in part of that weight.", "The empty d shell of Ca is projected on for the shares, and not for the counts.", "The d shell of Ca is wide enough to take in part of the neighbours' states, so its weight in the filled states can be too high.", "These states are calculated without spin–orbit coupling, which would split Rb 4p and Tl 6p.", "The remaining notes are on the crystal's structure and ground state.", "Without spin–orbit coupling, the gap in r²SCAN+rVV10 of a halide of Tl or Pb is typically about 10% too narrow.", "With spin–orbit coupling a gap in r²SCAN+rVV10 is usually too narrow, so it needn't be nearer the real one than the gap without."], "values": {"filled_shells": {"Rb 4p": {"electrons_per_atom": 6.0, "centre_eV": -8.67, "lower_mark_eV": -8.7, "upper_mark_eV": -8.6}, "Tl 6s": {"electrons_per_atom": 2.0, "centre_eV": -2.79, "lower_mark_eV": -3.5, "upper_mark_eV": -0.2}, "Tl 6p": {"electrons_per_atom": 0.6, "centre_eV": null, "lower_mark_eV": null, "upper_mark_eV": -0.5}, "Cl 3p": {"electrons_per_atom": 5.7, "centre_eV": -1.08, "lower_mark_eV": -2.2, "upper_mark_eV": -0.3}}, "shares_within_0.3_eV_of_the_valence_band_top_percent": {"Cl 3p": 86, "Tl 6s": 11, "Tl 6p": 1, "Ca 3d": 1, "the rest": 1}, "shares_within_0.3_eV_of_the_conduction_band_bottom_percent": {"Tl 6p": 83, "Cl 3p": 6, "Ca 3d": 1, "the rest": 10}, "shares_of_the_highest_filled_state_percent": {"Cl 3p": 76, "Tl 6s": 22, "Tl 6p": 1, "Ca 3d": 1, "the rest": 1}, "shares_of_the_lowest_empty_state_percent": {"Tl 6p": 83, "Cl 3p": 6, "Ca 3d": 1, "the rest": 10}}, "structure": {"cell": {"a": 5.267, "c": 16.111}, "sites": [["Rb", "2a", 0, 0, 0], ["Tl", "2a", 0, 0, 0.2837], ["Ca", "2a", 0, 0, 0.6399], ["Cl", "2a", 0, 0, 0.47], ["Cl", "2a", 0, 0, 0.8057], ["Cl", "4b", 0, 0.5, 0.1379]], "relaxed_in": "r²SCAN+rVV10", "starting_structure": "a calculated one from the Alexandria database"}, "ground_state": {"method": "r²SCAN+rVV10", "program": "our DFT code", "energy_above_hull_meV_per_atom": 53, "magnetic_order": "none"}, "notes_on_the_results": {"notes": ["Part of Tl 6p lies far down, among the s bands, which pull its lower mark down to −13.2 eV, and can pull its centre too, which comes out at −3.21 eV, so neither is given as a value.", "The highest energy at which Rb 4p holds most of the states is −8.61 eV, and the next band begins 5.05 eV above that."]}, "run_times": {"this_property": ["Our DFT code, r²SCAN+rVV10 single point with density of states, 2 runs (7 atoms, 5×5×5 k-mesh, 11×11×11 k-mesh for the density of states): 21 to 26 s each on 16 vCPUs (Intel Xeon).", "Of these, the runs added for the analysis of the shells (methods run: r²SCAN+rVV10) used 5.6 vCPU-minutes.", "Of these, the runs added for the analysis of the band edges (methods run: r²SCAN+rVV10) used 6.9 vCPU-minutes.", "A calculation may also rest on runs that weren't added for it."]}}